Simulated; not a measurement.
{"formula": "RuIrSi2", "space_group": "Cm", "property": "Bader charges", "method": {"name": "r²SCAN, with Bader's analysis of the density", "program": "our DFT code", "known_error": "In our tests on over 100 crystals, our DFT code's and VASP's mean charges of an element differed by 0.01 e in the median, and by about 0.3 e at most, in perchlorates, where our DFT code's match a calculation with all the electrons."}, "notes": ["Sites are numbered by element in the order of the structure's list, and are given only where an element's atoms differ by 0.05 e or more.", "A Bader charge is not an oxidation state: in a salt it's usually smaller, and in an alloy it also counts how the atoms share the space.", "Our own script averages the atoms' charges, and gives any maximum of the density on a bond between two like atoms of a non-metal or metalloid to those atoms.", "Electrons between the atoms, as in an electride, count as an atom's unless the density has a maximum there.", "The values leave out spin–orbit coupling."], "structure": {"cell": {"a": 8.669, "b": 2.887, "c": 4.264, "beta": 104.18}, "sites": [["Ru", "2a", 0, 0, 0], ["Ir", "2a", 0.2282, 0, 0.5963], ["Si", "2a", 0.4869, 0, 0.4719], ["Si", "2a", 0.7368, 0, 0.109]], "relaxed_in": "r²SCAN", "starting_structure": "a calculated one from the Alexandria database"}, "values": {"mean_charges_e": {"Ru": -0.68, "Ir": -1.33, "Si": 1.0}, "charges_of_unlike_sites_e": {"Si1": 1.04, "Si2": 0.97}, "mean_basin_volumes_Å3": {"Ru": 15.2, "Ir": 17.9, "Si": 9.3}}, "ground_state": {"method": "r²SCAN", "program": "our DFT code", "energy_above_hull_meV_per_atom": 100, "magnetic_order": "none"}, "run_times": {"this_property": ["Our DFT code, r²SCAN single point with Bader charges (4 atoms, 4,680 k-points): 28 s on 16 vCPUs (Intel Xeon)."]}}